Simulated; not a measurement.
{"formula": "FeGe", "space_group": "P2_13", "property": "dilute substitutional solute", "of": {"solute": "P"}, "method": {"name": "r²SCAN supercell, relaxed in a fixed cell and corrected for its strain", "program": "dft", "known_error": "In pure non-magnetic metals, plain r²SCAN missed 22 measured heats of solution by 0.13 eV on average and up to 0.5, 32 changes of volume by 0.6 Å³ and up to 3.8, with transition metals' the worst, and 18 bindings with a vacancy by 0.07 eV and up to 0.2, and all three heats at saturation were 0.3 to 0.7 eV too high; no compound was checked; no magnet was checked in this functional."}, "notes": ["One atom of P took the place of one of Ge or Fe in an antiferromagnetic supercell of 64 atoms that repeats every 9.6 Å, and the atoms were relaxed in the fixed cell. Each of two unlike sites was calculated.", "The remaining notes are on the crystal's structure and ground state.", "A real form can lie above another if it is made at high pressure or temperature. DFT can also misrank two forms, as r²SCAN puts rutile above anatase, and hcp Co above bcc.", "r²SCAN puts the magnetic metals Cr, Fe and Co too low in energy beside many of their compounds, so one that has been made can seem unstable, most of all where that element is among its competing phases.", "r²SCAN can give a metal moments that are too large, or that the real one lacks, and can choose the wrong order."], "caution": "The crystal's structure or ground state is in some doubt; see the notes after the results.", "structure": {"cell": {"a": 4.723}, "sites": [["Fe", "4a", 0.1146, 0.1146, 0.1146], ["Ge", "4a", 0.4074, 0.4074, 0.4074]], "relaxed_in": "r²SCAN", "starting_structure": "a measured one from the Crystallography Open Database"}, "values": {"replaces": "Ge", "heat_of_solution_from_its_element_eV": -0.43, "chemical_potential_of_the_replaced_atom_for_that_heat_from_its_element_eV": 0.0, "heat_of_solution_at_saturation_eV": 0.37, "change_of_volume_Å3_per_solute_atom": -3.8}, "ground_state": {"method": "r²SCAN", "program": "dft", "energy_above_hull_meV_per_atom": 164, "magnetic_order": "antiferromagnetic"}, "notes_on_the_results": {"notes": ["Its heat of solution on Ge is −0.43 eV, counted from black P (space group Cmce; measured enthalpies usually start from red P or else from white P, which lies higher), so dissolving it gives off heat. By these energies the host lies above a mixture of other phases, and so can't grow in equilibrium. The conditions that those would set stand in for its growth, with a chemical potential, counted from the element at 0 K, of 0.00 eV for Ge. The heat would be 2.09 eV on Fe. At saturation the heat on Ge is 0.37 eV, with chemical potentials, counted from the elements at 0 K, of −0.80 eV for P and 0.00 eV for Ge, in equilibrium with elemental Ge, solid Fe₃Ge from the Materials Project and solid FeP from the Materials Project. The higher the heat at saturation, the less dissolves. The host lies 164 meV per atom above its competing phases of other formulas, and is taken as level with them for the chemical potentials, which is a convention: setting them by the host and some of those phases could move a heat by many times that much. Such a host may gain by merely losing an atom of Ge, so this heat doesn't show that the P is bound in the empty site.", "With the P on Ge, relaxing moves the nearest atoms: 7 Fe by 0.05 to 0.17 Å inwards; 2 Ge by 0.04 Å outwards. The P ends 0.06 Å off the site, and as nearest neighbours has 7 Fe at 2.28 to 2.67 Å and 2 Ge at 2.81 to 2.86 Å. By the cell's stress and the host's bulk modulus, each atom of P would shrink the crystal by 3.8 Å³, or 29% of a mean atom's volume. The P has next to no moment.", "On Fe the P would change the volume by +9.9 Å³, ends 0.68 Å off the site, and has 3 Fe at 2.32 to 2.58 Å and 4 Ge at 2.41 to 2.63 Å.", "No site between the atoms was calculated. Each cell was relaxed again after the P had been pushed 0.3 Å off its place, so that no symmetry could hold it. That gained no more than 0.02 eV. A lower form may still have been missed. Zero-point motion and the entropy of vibrations are left out.", "The remaining notes are on the crystal's structure and ground state.", "Another structure of this formula, one from the Materials Project in space group P6/mmm, lies 105 meV per atom below the crystal.", "In its magnetic order, a distortion strains the crystal by up to 1.7% and shifts atoms by up to 0.09 Å, which is averaged out in the structure that is given."]}, "run_times": {"this_property": ["Choice of a supercell: 3 s on 16 vCPUs (AMD EPYC).", "r²SCAN single point (8 atoms, 1,536 k-points, spin-polarised): 47 s on 16 vCPUs (AMD EPYC).", "r²SCAN single point, 2 runs (8 atoms, 1,536 k-points, spin-polarised): 1.9 to 2.6 min each on 4 vCPUs.", "r²SCAN single point, 2 runs (64 atoms, 192 k-points, spin-polarised): 13 min each on 16 vCPUs (AMD EPYC).", "r²SCAN relaxation in a fixed cell, 6 runs (64 atoms, 3×3×3 k-mesh, spin-polarised): from 3.4 min (4 steps) to 8.1 min (10 steps) on 16 vCPUs, summing to 34 min.", "Together these used 16 vCPU-hours.", "Its runs, timed or not, include those on the perfect crystal, but not any shared ones behind its elements' energies and its competing phases."]}}